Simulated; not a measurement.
{"formula": "Ce2PH3", "space_group": "P-3m1", "property": "a calculation that gave no result", "of": {"calculation": "relaxation and ground state"}, "method": {"name": "r²SCAN", "program": "dft"}, "structure": {"cell": {"a": 3.952, "c": 6.488}, "sites": [["Ce", "2d", "1/3", "2/3", 0.2687], ["P", "1a", 0, 0, 0], ["H", "1b", 0, 0, 0.5], ["H", "2d", "1/3", "2/3", 0.6358]], "relaxed_in": null, "starting_structure": "a calculated one from the Alexandria database"}, "notes_on_the_results": {"notes": ["The electrons settled in another state when the bands were calculated."]}, "run_times": {"relaxation_and_ground_state": ["The learned potential PET-MAD, first guess at the structure, which DFT may not use (6 atoms): 11 s on 4 vCPUs (Intel Xeon).", "r²SCAN single point, 8 runs (spin-polarised): from 9 s (6 atoms, 144 k-points) to 36 s (6 atoms, 1,176 k-points) on 4 vCPUs (AMD EPYC), summing to 2.5 min.", "r²SCAN single point, 10 runs (spin-polarised): from 22 s to 2.1 min (both of those: 12 atoms, 288 k-points, light settings) on 16 vCPUs, summing to 14 min.", "r²SCAN relaxation, 4 runs (spin-polarised): from 45 s (6 atoms, 450 k-points, 7 steps) to 5.0 min (12 atoms, 480 k-points, 8 steps) on 16 vCPUs (Intel Xeon), summing to 10 min.", "r²SCAN single point (6 atoms, 450 k-points, light settings): 6 s on 4 vCPUs (AMD EPYC).", "r²SCAN single point with band energies, 5 runs (12 atoms, 480 k-points, bands at 314 k-points, spin-polarised): 66 s to 4.4 min each on 16 vCPUs, summing to 12 min.", "Together these used 9.7 vCPU-hours."]}}